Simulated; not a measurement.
{"formula": "Mg2TiIr5B2", "space_group": "P4/mbm", "property": "Mössbauer parameters", "of": {"nucleus": "193Ir"}, "method": {"name": "r²SCAN", "program": "dft", "known_error": "These runs use's own PAW data, which differ from the ground state's."}, "notes": ["Spin–orbit coupling is left out, which can move the gradients at and beside Ir. In our tests it moved some heavy elements' by next to nothing, and Bi's in Bi₂Se₃ by over half."], "caution": "Some of these results are doubtful; see the notes after them.", "values": {"sites": {"Ir1": {"isomer_shift_mm_per_s": -0.15, "quadrupole_splitting_mm_per_s": -2.3, "Vzz_1e21_V_per_m2": -14.5, "asymmetry": 0.41, "Vzz_axis": "at right angles to c"}, "Ir2": {"isomer_shift_mm_per_s": 0.07, "quadrupole_splitting_mm_per_s": null}}, "mean_isomer_shift_mm_per_s": 0.02}, "structure": {"cell": {"a": 9.458, "c": 2.947}, "sites": [["Mg", "4g", 0.1771, 0.6771, 0], ["Ti", "2a", 0, 0, 0], ["Ir", "2c", 0, 0.5, 0.5], ["Ir", "8j", 0.071, 0.2164, 0.5], ["B", "4g", 0.3763, 0.8763, 0]], "relaxed_in": "r²SCAN", "starting_structure": "a calculated one from the Materials Project"}, "ground_state": {"method": "r²SCAN", "program": "dft", "energy_above_hull_meV_per_atom": 8, "magnetic_order": "none"}, "notes_on_the_results": {"notes": ["The parameters are for atoms at rest. Velocities are for the γ ray of 73 keV. The splitting has the sign of eQVzz, for the ground level's tabulated quadrupole moment Q of +751 mb (Stone, IAEA, INDC(NDS)-0833, 2021). A site's number counts its element's sites in the structure's order.", "At Ir1, a coarser mesh of k-points changes the quadrupole splitting by 0.15 mm/s.", "At Ir2 the quadrupole splitting comes out as 1.14 mm/s in size. That isn't given as a value, since a coarser mesh of k-points changes it by 0.29 mm/s.", "By Löwdin's projections in the DFT code, Ir1's d orbitals hold 8.04 electrons, and dxy + dx²−y² − (dxz + dyz)/2 − dz² is +0.31, with z along the axis of Vzz. These counts move charge from anions to cations, so they compare only between sites with like neighbours, and to about 0.03 electron. A positive imbalance makes Vzz more positive, but uneven p orbitals, which aren't counted, often outweigh it.", "The isomer shift is against Ir metal, from the density at the nucleus by a straight line that is fitted to the measured shifts of 7 sites. So few sites make the known error itself unsure, and five of them are complex ions, which we calculated in salts of our own choice."]}, "run_times": {"this_property": ["r²SCAN single point with electric field gradients (20 atoms, 700 k-points): 2.6 min on 4 vCPUs (Intel Xeon).", "r²SCAN single point with electric field gradients on a coarser k-mesh as a check (20 atoms, 324 k-points): 79 s on 4 vCPUs (Intel Xeon).", "r²SCAN single point (20 atoms, 324 k-points): 19 s on 16 vCPUs (AMD EPYC).", "Together these used 21 vCPU-minutes."]}}